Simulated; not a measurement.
{"formula": "TlFeCl3", "space_group": "C2/c", "property": "refractive index and optical absorption", "method": {"name": "r²SCAN+U+rVV10 by independent particles, moved to HSE06's gap, without excitons, local fields, phonons or spin–orbit coupling", "program": "dft", "known_error": "We have no test on magnets, and in our tests on 54 other crystals with direct gaps over 1.2 eV, it missed the refractive index measured below the gap by 3% on average."}, "notes": ["In a magnet one shift for all transitions is crude, and those within an ion's own shell, which colour many such crystals, are missing. If p, d or f levels of Tl form a band edge, spin–orbit coupling mixes them, which can brighten a weak or forbidden transition, though not one that parity forbids, and can shrink the spread between polarisations.", "The onsets share the error of HSE06's gap. In our tests on 44 magnetic insulators of 3d metals, HSE06 missed the measured gap, mostly an edge of absorption, by 0.7 eV on average, and was usually too wide.", "The remaining notes are on the crystal's structure and ground state.", "In our tests on five chlorides and bromides, the gap in r²SCAN with a U was up to 1.5 eV too narrow.", "r²SCAN+U+rVV10 can choose the wrong magnetic order, or give one to a crystal that really has none.", "With a U, an order of the d orbitals can distort a crystal far more than it really does."], "caution": "Some of these results are doubtful; see the notes after them.", "values": {"refractive_index_at_long_wavelengths": 2.0, "electronic_permittivity": 3.99, "refractive_index_at_589_nm": 2.05, "refractive_index_at_589_nm_by_polarisation": {"along b": 2.04, "at 30° from a": 2.04, "at 35° from c": 2.07}, "birefringence_at_long_wavelengths": 0.028, "birefringence_at_589_nm": 0.032, "abbe_number": 25, "onset_of_direct_absorption_at_1_per_μm_eV": 3.58, "onset_above_band_gap_eV": 0.03, "onset_of_direct_absorption_at_10_per_μm_eV": 5.12, "direct_absorption_at_589_nm_per_μm": 0, "efficiency_of_an_ideal_solar_cell_0.5_μm_thick_by_direct_absorption_percent": 0.4}, "structure": {"cell": {"a": 6.829, "b": 12.014, "c": 5.996, "beta": 95.43}, "sites": [["Tl", "4e", 0, 0.3254, 0.25], ["Fe", "4a", 0, 0, 0], ["Cl", "4e", 0, 0.8334, 0.25], ["Cl", "8f", 0.2492, 0.4196, 0.71]], "relaxed_in": "r²SCAN+U+rVV10 (U = 2.5 eV on Fe)", "starting_structure": "a calculated one, made by putting other elements into a structure from the Materials Project or the Crystallography Open Database and relaxing it with the learned potential PET-OMat"}, "ground_state": {"method": "r²SCAN+U+rVV10", "program": "dft", "energy_above_hull_meV_per_atom": 19, "magnetic_order": "antiferromagnetic"}, "notes_on_the_results": {"notes": ["Every transition is moved up by 0.58 eV, which makes the least direct gap 3.55 eV, as in HSE06. That is also its band gap.", "The transition across r²SCAN+U+rVV10's least direct gap is weak: its Kane energy 2|p|²/m is 0.01 eV, as a mean over polarisations. The first transition at that point whose mean Kane energy is 1 eV or more lies 2.22 eV higher.", "Some polarisation reaches 1 per μm at 3.55 eV, but from 3.68 to 3.97 eV none does, and only at 4.31 eV do they all. The first polarisation lies at 26° from c and the last perpendicular to the bc plane, 62° apart. In between, the strongest absorption falls back to 0.04 per μm, at 3.93 eV.", "Up to 11 eV, the mean ε₂, smoothed by 0.1 eV, has a peak of 6.8 at 6.5 eV.", "A weaker band lies below the main absorption, and the onset at 1 per μm may be either's.", "The remaining notes are on the crystal's structure and ground state.", "The crystal's relaxation began in space group P6_3/mmc with 10 atoms in the primitive cell, and didn't keep that symmetry.", "The crystal lies 19 meV per atom above another structure of this formula, one built by analogy with a form of TlMnCl₃, in space group Pnma."]}, "run_times": {"this_property": ["HSE06 single point with band energies (20 atoms, 18 k-points, bands at 5 k-points, spin-polarised): 2.1 min on 16 vCPUs (Intel Xeon).", "r²SCAN+U+rVV10 single point with independent-particle optics (20 atoms, 96 k-points, 48-point k-mesh for the optics, 210 bands, k·p interpolation between the k-points, spin-polarised): 3.5 min on 16 vCPUs (Intel Xeon).", "r²SCAN+U+rVV10 single point with independent-particle optics (20 atoms, 96 k-points, 1 k-point for the optics, 60 empty bands, spin-polarised): 6.0 min on 16 vCPUs (Intel Xeon).", "Together these used 3.1 vCPU-hours."]}}